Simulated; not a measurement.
{"formula": "La2Ag3Sn6", "space_group": "Cmcm", "property": "relaxed structure and formation energy", "method": {"name": "r²SCAN", "program": "dft", "known_error": "On alloys and other crystals with few anions or none in our tests, it missed measured formation enthalpies by 0.05 eV per atom and volumes by 1.5% on average. Its competing phases and elements may have used any of our builds. Put on one zero, their energies agreed within 0.13 meV per atom in nine of ten, but about one magnetic run in fifty ended in another state."}, "notes": ["A learned potential took the relaxation's first steps, and DFT finished it. No distortion of lower symmetry was looked for, except any that an order of spins or orbitals brings, so the crystal may be unstable against one.", "The values with spin–orbit coupling rest on a further run, with no atom moved. All the others leave it out.", "The hull is built from a list of measured and predicted phases of these elements, in the same method. Most of those were relaxed by a learned potential and then loosely by DFT, which in a few left the potential's cell as it was.", "In our tests the cohesive energies of 22 transition metals missed by 0.4 eV per atom on average, and a compound carries its elements' errors in proportion.", "The states at the Fermi level are averaged over about 0.1 eV.", "A label such as La1 counts that element's sites, in the structure's order.", "The formation energy is relative to double hcp La, fcc Ag and grey Sn.", "Our list of phases has no other structure of this formula, so none was compared.", "r²SCAN puts grey tin, the reference for Sn, about 0.1 eV per atom too far below white tin, the metal (against the real difference in Mehl et al., arXiv:2010.07168). So a metal's formation energy can be about 0.1 eV too high for each Sn atom, as our fit to measured intermetallics also finds, with a wide scatter. That changes its energy above the hull only where elemental Sn is a competing phase."], "values": {"formation_energy_eV_per_atom": -0.433, "energy_above_hull_meV_per_atom": 0, "cohesive_energy_eV_per_atom": 3.71, "band_gap_eV": 0.0, "states_at_fermi_level_per_eV_per_atom": 0.39, "unenhanced_sommerfeld_coefficient_mJ_per_K2_per_mol_of_atoms": 0.91, "density_g_per_cm3": 7.65, "volume_Å3_per_atom": 25.91, "magnetic_order": "none", "formation_energy_with_spin_orbit_eV_per_atom": -0.434, "band_gap_with_spin_orbit_eV": 0.0, "states_at_fermi_level_with_spin_orbit_per_eV_per_atom": 0.38, "dimensions_of_bonding": 3, "is_polar": false, "nearest_neighbours_Å": {"Ag–Sn": 2.72, "La–Sn": 3.37}, "neighbours": {"La1 and La2": "8 Sn at 3.37 to 3.53 Å and 6 Ag at 3.42 to 3.60 Å [more Sn from 3.89 Å]", "Ag1": "5 Sn (1 at 2.72 and 4 at 2.81 Å) and 4 La (2 at 3.59 and 2 at 3.60 Å)", "Ag2": "4 Sn (2 at 2.78 and 2 at 2.86 Å), 3 Ag (1 at 2.95 and 2 at 3.28 Å) and 4 La (2 at 3.42 and 2 at 3.54 Å)", "Sn1": "4 Ag at 2.86 Å and 4 La at 3.37 Å", "Sn2": "5 Ag (1 at 2.72 and 4 at 2.78 Å) and 4 La (2 at 3.50 and 2 at 3.53 Å) [1 more La at 3.89 Å]", "Sn3": "1 Ag at 2.81 Å, 5 Sn (3 at 2.88 to 2.94 and 2 at 3.63 Å) and 2 La at 3.48 and 3.52 Å"}, "lowest_mixture_of_other_formulas": [{"formula": "La3Ag4Sn4", "space_group": "Immm", "share_of_atoms": 0.5, "formation_energy_eV_per_atom": -0.645, "structure_is_from": "the Materials Project"}, {"formula": "Sn", "share_of_atoms": 0.273}, {"formula": "LaAg2Sn2", "space_group": "I4/mmm", "share_of_atoms": 0.227, "formation_energy_eV_per_atom": -0.475, "structure_is_by_analogy": true}], "energy_above_that_mixture_meV_per_atom": -3}, "structure": {"cell": {"a": 6.577, "b": 26.444, "c": 6.555}, "sites": [["La", "4c", 0, 0.0968, 0.25], ["La", "4c", 0, 0.4013, 0.25], ["Ag", "4c", 0, 0.8466, 0.25], ["Ag", "8e", 0.2759, 0, 0], ["Sn", "4c", 0, 0.5687, 0.25], ["Sn", "4c", 0, 0.9496, 0.25], ["Sn", "16h", 0.2238, 0.3037, 0.5266]], "relaxed_in": "r²SCAN", "before_relaxation": {"source": "a guess, made by putting other elements into another crystal's structure, and relaxing or resizing it with learned potentials", "space_group": "Cmcm", "cell": {"a": 6.559, "b": 26.466, "c": 6.511}, "sites": [["La", "4c", 0, 0.0986, 0.25], ["La", "4c", 0, 0.399, 0.25], ["Ag", "4c", 0, 0.8466, 0.25], ["Ag", "8e", 0.2781, 0, 0], ["Sn", "4c", 0, 0.5705, 0.25], ["Sn", "4c", 0, 0.949, 0.25], ["Sn", "16h", 0.2245, 0.3034, 0.5253]]}}, "notes_on_the_results": {"notes": ["The relaxed crystal is itself among the listed phases, one built by analogy with a form of La₂Zn₃Ge₆.", "No lower state came from starting with parallel or opposed spins."]}, "run_times": {"relaxation_and_ground_state": ["The learned potential PET-MAD, first guess at the structure, which DFT may not use (22 atoms): 12 s on 4 vCPUs (AMD EPYC).", "r²SCAN single point, 2 runs (22 atoms): 33 s (64 k-points, light settings) and 49 s (24 k-points, spin-polarised) on 4 vCPUs (Intel Xeon).", "r²SCAN single point, 10 runs: from 17 s (22 atoms, 64 k-points, spin-polarised, light settings) to 95 s (44 atoms, 36 k-points, spin-polarised, light settings) on 16 vCPUs (Intel Xeon), summing to 6.0 min.", "r²SCAN relaxation (22 atoms, 64 k-points, 5 steps): 43 s on 16 vCPUs (Intel Xeon).", "r²SCAN single point with band energies (22 atoms, 72 k-points, bands at 79 k-points): 54 s on 16 vCPUs (Intel Xeon).", "r²SCAN single point with density of states (22 atoms, 60 k-points, 480-point k-mesh for the density of states): 37 s on 16 vCPUs (Intel Xeon).", "r²SCAN+SOC single point with density of states (22 atoms, 60 k-points, 480-point k-mesh for the density of states): 2.3 min on 16 vCPUs (Intel Xeon).", "Together these used 2.9 vCPU-hours."]}}